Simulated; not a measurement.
{"series": "exchange with a surface group, as the strain changes (reaction: GeH₄(g) + Cl* → H* + GeH₃Cl(g); crystal: Si; face: (001)-2×1; cover of the other sites: Cl; at a surface Si atom)", "what_changes": "the strain", "about": "These values are gathered from the members' own records, and the series may have further members that aren't given here. A pair of members is compared in the methods that have both. The methods disagree on it if two put it in opposite orders, each by more than any stated margin, and it's otherwise too close to tell if one is within that margin. Signs are counted likewise. A percentage is null where the mean size is within the margin. Agreement between methods doesn't show that they're right.", "quantities": [{"quantity": "the barrier from the lowest earlier minimum on the surface to the saddle, in eV", "methods_and_checks": ["Plane-wave PAW DFT on slabs in the DFT code, with no zero-point terms. A learned potential proposed the structures, r²SCAN+rVV10 converged them, and any other method is a single point on those. This sort of step hasn't been checked against measurements. Where 17 of our saddles' energies from the gas were set against experiments, mostly for small molecules on silicon and metals, r²SCAN+rVV10 was off by 0.38 eV on average (70% of their mean size), and too low in 16. On the same structures the error was 0.30 eV (55%) in rev-vdW-DF2, 0.28 eV (51%) in RPBE. RPBE has no dispersion term, so can put a state that dispersion binds, as it does a large adsorbed molecule, far too high. The methods' agreement is therefore also counted without it. A value “on a cluster” is a hybrid's on the slab, corrected to the named method on a cluster that is cut from it, and so isn't independent of that hybrid's."], "members": [{"member": "strained by −3.0% in its plane", "note": "Its own record lists a doubt.", "r²SCAN+rVV10": 1.77, "CCSD(T) on a cluster": 1.92, "HSE06-D3(BJ)": 1.71, "rev-vdW-DF2": 1.64, "RPBE": 2.24, "ωB97M-V": 1.82}, {"member": "strained by −1.5% in its plane", "note": "Its own record lists a doubt.", "r²SCAN+rVV10": 1.7, "CCSD(T) on a cluster": 1.85, "HSE06-D3(BJ)": 1.65, "rev-vdW-DF2": 1.58, "RPBE": 2.18, "ωB97M-V": 1.76}, {"member": "none", "r²SCAN+rVV10": 1.62, "CCSD(T) on a cluster": 1.76, "HSE06-D3(BJ)": 1.57, "rev-vdW-DF2": 1.5, "RPBE": 2.07, "ωB97M-V": 1.66}, {"member": "strained by +1.5% in its plane", "r²SCAN+rVV10": 1.59, "CCSD(T) on a cluster": 1.72, "HSE06-D3(BJ)": 1.54, "rev-vdW-DF2": 1.46, "RPBE": 2.04, "ωB97M-V": 1.62}, {"member": "strained by +3.0% in its plane", "r²SCAN+rVV10": 1.52, "CCSD(T) on a cluster": 1.62, "HSE06-D3(BJ)": 1.46, "rev-vdW-DF2": 1.38, "RPBE": 1.98, "ωB97M-V": 1.51}], "agreement": {"margin": 0.03, "all methods but CCSD(T) on a cluster and RPBE": {"on_each_member's_sign": {"agree": 5, "disagree": 0}, "on_each_pair's_order": {"agree": 9, "disagree": 0, "too_close_to_tell": 1}}, "all methods": {"on_each_member's_sign": {"agree": 5, "disagree": 0}, "on_each_pair's_order": {"agree": 9, "disagree": 0, "too_close_to_tell": 1}}, "HSE06-D3(BJ) against r²SCAN+rVV10": {"on_each_member's_sign": {"agree": 5, "disagree": 0}, "on_each_pair's_order": {"agree": 9, "disagree": 0, "too_close_to_tell": 1}, "mean_difference": -0.054, "mean_absolute_difference_as_percent_of_the_mean_size": 3.3, "mean_absolute_difference_in_changes_between_members_as_percent_of_their_mean_size": 4.9}, "rev-vdW-DF2 against r²SCAN+rVV10": {"on_each_member's_sign": {"agree": 5, "disagree": 0}, "on_each_pair's_order": {"agree": 9, "disagree": 0, "too_close_to_tell": 1}, "mean_difference": -0.128, "mean_absolute_difference_as_percent_of_the_mean_size": 7.8, "mean_absolute_difference_in_changes_between_members_as_percent_of_their_mean_size": 8.2}, "ωB97M-V against r²SCAN+rVV10": {"on_each_member's_sign": {"agree": 5, "disagree": 0}, "on_each_pair's_order": {"agree": 9, "disagree": 0, "too_close_to_tell": 1}, "mean_difference": 0.034, "mean_absolute_difference_as_percent_of_the_mean_size": 2.3, "mean_absolute_difference_in_changes_between_members_as_percent_of_their_mean_size": 26.2}, "CCSD(T) on a cluster against r²SCAN+rVV10": {"on_each_member's_sign": {"agree": 5, "disagree": 0}, "on_each_pair's_order": {"agree": 9, "disagree": 0, "too_close_to_tell": 1}, "mean_difference": 0.134, "mean_absolute_difference_as_percent_of_the_mean_size": 8.2, "mean_absolute_difference_in_changes_between_members_as_percent_of_their_mean_size": 19.7}, "RPBE against r²SCAN+rVV10": {"on_each_member's_sign": {"agree": 5, "disagree": 0}, "on_each_pair's_order": {"agree": 9, "disagree": 0, "too_close_to_tell": 1}, "mean_difference": 0.462, "mean_absolute_difference_as_percent_of_the_mean_size": 28.2, "mean_absolute_difference_in_changes_between_members_as_percent_of_their_mean_size": 13.1}}}, {"quantity": "the largest rise on the whole way from the reactants to the products, any desorption included, in eV", "methods_and_checks": ["Plane-wave PAW DFT on slabs in the DFT code, with no zero-point terms. A learned potential proposed the structures, r²SCAN+rVV10 converged them, and any other method is a single point on those. This sort of step hasn't been checked against measurements. Where 17 of our saddles' energies from the gas were set against experiments, mostly for small molecules on silicon and metals, r²SCAN+rVV10 was off by 0.38 eV on average (70% of their mean size), and too low in 16. On the same structures the error was 0.30 eV (55%) in rev-vdW-DF2, 0.28 eV (51%) in RPBE. RPBE has no dispersion term, so can put a state that dispersion binds, as it does a large adsorbed molecule, far too high. The methods' agreement is therefore also counted without it. A value “on a cluster” is a hybrid's on the slab, corrected to the named method on a cluster that is cut from it, and so isn't independent of that hybrid's."], "members": [{"member": "strained by −3.0% in its plane", "note": "Its own record lists a doubt.", "r²SCAN+rVV10": 1.77, "CCSD(T) on a cluster": 1.92, "HSE06-D3(BJ)": 1.71, "rev-vdW-DF2": 1.64, "RPBE": 2.32, "ωB97M-V": 1.82}, {"member": "strained by −1.5% in its plane", "note": "Its own record lists a doubt.", "r²SCAN+rVV10": 1.7, "CCSD(T) on a cluster": 1.85, "HSE06-D3(BJ)": 1.65, "rev-vdW-DF2": 1.58, "RPBE": 2.25, "ωB97M-V": 1.76}, {"member": "none", "r²SCAN+rVV10": 1.62, "CCSD(T) on a cluster": 1.76, "HSE06-D3(BJ)": 1.57, "rev-vdW-DF2": 1.5, "RPBE": 2.19, "ωB97M-V": 1.66}, {"member": "strained by +1.5% in its plane", "r²SCAN+rVV10": 1.59, "CCSD(T) on a cluster": 1.72, "HSE06-D3(BJ)": 1.54, "rev-vdW-DF2": 1.46, "RPBE": 2.13, "ωB97M-V": 1.62}, {"member": "strained by +3.0% in its plane", "r²SCAN+rVV10": 1.52, "CCSD(T) on a cluster": 1.62, "HSE06-D3(BJ)": 1.46, "rev-vdW-DF2": 1.38, "RPBE": 2.09, "ωB97M-V": 1.51}], "agreement": {"margin": 0.03, "all methods but CCSD(T) on a cluster and RPBE": {"on_each_member's_sign": {"agree": 5, "disagree": 0}, "on_each_pair's_order": {"agree": 9, "disagree": 0, "too_close_to_tell": 1}}, "all methods": {"on_each_member's_sign": {"agree": 5, "disagree": 0}, "on_each_pair's_order": {"agree": 9, "disagree": 0, "too_close_to_tell": 1}}, "HSE06-D3(BJ) against r²SCAN+rVV10": {"on_each_member's_sign": {"agree": 5, "disagree": 0}, "on_each_pair's_order": {"agree": 9, "disagree": 0, "too_close_to_tell": 1}, "mean_difference": -0.054, "mean_absolute_difference_as_percent_of_the_mean_size": 3.3, "mean_absolute_difference_in_changes_between_members_as_percent_of_their_mean_size": 4.9}, "rev-vdW-DF2 against r²SCAN+rVV10": {"on_each_member's_sign": {"agree": 5, "disagree": 0}, "on_each_pair's_order": {"agree": 9, "disagree": 0, "too_close_to_tell": 1}, "mean_difference": -0.128, "mean_absolute_difference_as_percent_of_the_mean_size": 7.8, "mean_absolute_difference_in_changes_between_members_as_percent_of_their_mean_size": 8.2}, "ωB97M-V against r²SCAN+rVV10": {"on_each_member's_sign": {"agree": 5, "disagree": 0}, "on_each_pair's_order": {"agree": 9, "disagree": 0, "too_close_to_tell": 1}, "mean_difference": 0.034, "mean_absolute_difference_as_percent_of_the_mean_size": 2.3, "mean_absolute_difference_in_changes_between_members_as_percent_of_their_mean_size": 26.2}, "CCSD(T) on a cluster against r²SCAN+rVV10": {"on_each_member's_sign": {"agree": 5, "disagree": 0}, "on_each_pair's_order": {"agree": 9, "disagree": 0, "too_close_to_tell": 1}, "mean_difference": 0.134, "mean_absolute_difference_as_percent_of_the_mean_size": 8.2, "mean_absolute_difference_in_changes_between_members_as_percent_of_their_mean_size": 19.7}, "RPBE against r²SCAN+rVV10": {"on_each_member's_sign": {"agree": 5, "disagree": 0}, "on_each_pair's_order": {"agree": 9, "disagree": 0, "too_close_to_tell": 1}, "mean_difference": 0.556, "mean_absolute_difference_as_percent_of_the_mean_size": 33.9, "mean_absolute_difference_in_changes_between_members_as_percent_of_their_mean_size": 13.1}}}, {"quantity": "the saddle's energy from the gas, in eV", "methods_and_checks": ["Plane-wave PAW DFT on slabs in the DFT code, with no zero-point terms. A learned potential proposed the structures, r²SCAN+rVV10 converged them, and any other method is a single point on those. This sort of step hasn't been checked against measurements. Where 17 of our saddles' energies from the gas were set against experiments, mostly for small molecules on silicon and metals, r²SCAN+rVV10 was off by 0.38 eV on average (70% of their mean size), and too low in 16. On the same structures the error was 0.30 eV (55%) in rev-vdW-DF2, 0.28 eV (51%) in RPBE. RPBE has no dispersion term, so can put a state that dispersion binds, as it does a large adsorbed molecule, far too high. The methods' agreement is therefore also counted without it. A value “on a cluster” is a hybrid's on the slab, corrected to the named method on a cluster that is cut from it, and so isn't independent of that hybrid's."], "members": [{"member": "strained by −3.0% in its plane", "note": "Its own record lists a doubt.", "r²SCAN+rVV10": 1.63, "CCSD(T) on a cluster": 1.76, "HSE06-D3(BJ)": 1.52, "rev-vdW-DF2": 1.5, "RPBE": 2.32, "ωB97M-V": 1.66}, {"member": "strained by −1.5% in its plane", "note": "Its own record lists a doubt.", "r²SCAN+rVV10": 1.57, "CCSD(T) on a cluster": 1.69, "HSE06-D3(BJ)": 1.46, "rev-vdW-DF2": 1.45, "RPBE": 2.25, "ωB97M-V": 1.59}, {"member": "none", "r²SCAN+rVV10": 1.51, "CCSD(T) on a cluster": 1.63, "HSE06-D3(BJ)": 1.41, "rev-vdW-DF2": 1.39, "RPBE": 2.19, "ωB97M-V": 1.52}, {"member": "strained by +1.5% in its plane", "r²SCAN+rVV10": 1.46, "CCSD(T) on a cluster": 1.57, "HSE06-D3(BJ)": 1.35, "rev-vdW-DF2": 1.34, "RPBE": 2.13, "ωB97M-V": 1.46}, {"member": "strained by +3.0% in its plane", "r²SCAN+rVV10": 1.41, "CCSD(T) on a cluster": 1.48, "HSE06-D3(BJ)": 1.29, "rev-vdW-DF2": 1.27, "RPBE": 2.09, "ωB97M-V": 1.37}], "agreement": {"margin": 0.03, "all methods but CCSD(T) on a cluster and RPBE": {"on_each_member's_sign": {"agree": 5, "disagree": 0}, "on_each_pair's_order": {"agree": 10, "disagree": 0}}, "all methods": {"on_each_member's_sign": {"agree": 5, "disagree": 0}, "on_each_pair's_order": {"agree": 10, "disagree": 0}}, "HSE06-D3(BJ) against r²SCAN+rVV10": {"on_each_member's_sign": {"agree": 5, "disagree": 0}, "on_each_pair's_order": {"agree": 10, "disagree": 0}, "mean_difference": -0.11, "mean_absolute_difference_as_percent_of_the_mean_size": 7.3, "mean_absolute_difference_in_changes_between_members_as_percent_of_their_mean_size": 7.3}, "rev-vdW-DF2 against r²SCAN+rVV10": {"on_each_member's_sign": {"agree": 5, "disagree": 0}, "on_each_pair's_order": {"agree": 10, "disagree": 0}, "mean_difference": -0.126, "mean_absolute_difference_as_percent_of_the_mean_size": 8.3, "mean_absolute_difference_in_changes_between_members_as_percent_of_their_mean_size": 9.1}, "ωB97M-V against r²SCAN+rVV10": {"on_each_member's_sign": {"agree": 5, "disagree": 0}, "on_each_pair's_order": {"agree": 10, "disagree": 0}, "mean_difference": 0.004, "mean_absolute_difference_as_percent_of_the_mean_size": 1.3, "mean_absolute_difference_in_changes_between_members_as_percent_of_their_mean_size": 29.1}, "CCSD(T) on a cluster against r²SCAN+rVV10": {"on_each_member's_sign": {"agree": 5, "disagree": 0}, "on_each_pair's_order": {"agree": 10, "disagree": 0}, "mean_difference": 0.11, "mean_absolute_difference_as_percent_of_the_mean_size": 7.3, "mean_absolute_difference_in_changes_between_members_as_percent_of_their_mean_size": 23.6}, "RPBE against r²SCAN+rVV10": {"on_each_member's_sign": {"agree": 5, "disagree": 0}, "on_each_pair's_order": {"agree": 10, "disagree": 0}, "mean_difference": 0.68, "mean_absolute_difference_as_percent_of_the_mean_size": 44.9, "mean_absolute_difference_in_changes_between_members_as_percent_of_their_mean_size": 7.3}}}, {"quantity": "the adsorption energy, in eV", "methods_and_checks": ["Plane-wave PAW DFT on slabs in the DFT code, with no zero-point terms. A learned potential proposed the structures, r²SCAN+rVV10 converged them, and any other method is a single point on those. This sort of step hasn't been checked against measurements. Where 17 of our saddles' energies from the gas were set against experiments, mostly for small molecules on silicon and metals, r²SCAN+rVV10 was off by 0.38 eV on average (70% of their mean size), and too low in 16. On the same structures the error was 0.30 eV (55%) in rev-vdW-DF2, 0.28 eV (51%) in RPBE. RPBE has no dispersion term, so can put a state that dispersion binds, as it does a large adsorbed molecule, far too high. The methods' agreement is therefore also counted without it. A value “on a cluster” is a hybrid's on the slab, corrected to the named method on a cluster that is cut from it, and so isn't independent of that hybrid's."], "members": [{"member": "strained by −3.0% in its plane", "note": "Its own record lists a doubt.", "r²SCAN+rVV10": -0.14, "CCSD(T) on a cluster": -0.16, "HSE06-D3(BJ)": -0.19, "rev-vdW-DF2": -0.14, "RPBE": 0.07, "ωB97M-V": -0.16}, {"member": "strained by −1.5% in its plane", "note": "Its own record lists a doubt.", "r²SCAN+rVV10": -0.14, "CCSD(T) on a cluster": -0.16, "HSE06-D3(BJ)": -0.19, "rev-vdW-DF2": -0.13, "RPBE": 0.08, "ωB97M-V": -0.16}, {"member": "none", "r²SCAN+rVV10": -0.11, "CCSD(T) on a cluster": -0.14, "HSE06-D3(BJ)": -0.17, "rev-vdW-DF2": -0.11, "RPBE": 0.12, "ωB97M-V": -0.14}, {"member": "strained by +1.5% in its plane", "r²SCAN+rVV10": -0.13, "CCSD(T) on a cluster": -0.16, "HSE06-D3(BJ)": -0.18, "rev-vdW-DF2": -0.13, "RPBE": 0.09, "ωB97M-V": -0.16}, {"member": "strained by +3.0% in its plane", "r²SCAN+rVV10": -0.11, "CCSD(T) on a cluster": -0.14, "HSE06-D3(BJ)": -0.16, "rev-vdW-DF2": -0.11, "RPBE": 0.11, "ωB97M-V": -0.14}], "agreement": {"margin": 0.03, "all methods but CCSD(T) on a cluster and RPBE": {"on_each_member's_sign": {"agree": 5, "disagree": 0}, "on_each_pair's_order": {"agree": 0, "disagree": 0, "too_close_to_tell": 10}}, "all methods": {"on_each_member's_sign": {"agree": 0, "disagree": 5}, "on_each_pair's_order": {"agree": 0, "disagree": 0, "too_close_to_tell": 10}}, "HSE06-D3(BJ) against r²SCAN+rVV10": {"on_each_member's_sign": {"agree": 5, "disagree": 0}, "on_each_pair's_order": {"agree": 0, "disagree": 0, "too_close_to_tell": 10}, "mean_difference": -0.052, "mean_absolute_difference_as_percent_of_the_mean_size": 41.3, "mean_absolute_difference_in_changes_between_members_as_percent_of_their_mean_size": null}, "rev-vdW-DF2 against r²SCAN+rVV10": {"on_each_member's_sign": {"agree": 5, "disagree": 0}, "on_each_pair's_order": {"agree": 0, "disagree": 0, "too_close_to_tell": 10}, "mean_difference": 0.002, "mean_absolute_difference_as_percent_of_the_mean_size": 1.6, "mean_absolute_difference_in_changes_between_members_as_percent_of_their_mean_size": null}, "ωB97M-V against r²SCAN+rVV10": {"on_each_member's_sign": {"agree": 5, "disagree": 0}, "on_each_pair's_order": {"agree": 0, "disagree": 0, "too_close_to_tell": 10}, "mean_difference": -0.026, "mean_absolute_difference_as_percent_of_the_mean_size": 20.6, "mean_absolute_difference_in_changes_between_members_as_percent_of_their_mean_size": null}, "CCSD(T) on a cluster against r²SCAN+rVV10": {"on_each_member's_sign": {"agree": 5, "disagree": 0}, "on_each_pair's_order": {"agree": 0, "disagree": 0, "too_close_to_tell": 10}, "mean_difference": -0.026, "mean_absolute_difference_as_percent_of_the_mean_size": 20.6, "mean_absolute_difference_in_changes_between_members_as_percent_of_their_mean_size": null}, "RPBE against r²SCAN+rVV10": {"on_each_member's_sign": {"agree": 0, "disagree": 5}, "on_each_pair's_order": {"agree": 0, "disagree": 0, "too_close_to_tell": 10}, "mean_difference": 0.22, "mean_absolute_difference_as_percent_of_the_mean_size": 174.6, "mean_absolute_difference_in_changes_between_members_as_percent_of_their_mean_size": null}}}, {"quantity": "the reaction energy, in eV", "methods_and_checks": ["Plane-wave PAW DFT on slabs in the DFT code, with no zero-point terms. A learned potential proposed the structures, r²SCAN+rVV10 converged them, and any other method is a single point on those. This sort of step hasn't been checked against measurements. Where 17 of our saddles' energies from the gas were set against experiments, mostly for small molecules on silicon and metals, r²SCAN+rVV10 was off by 0.38 eV on average (70% of their mean size), and too low in 16. On the same structures the error was 0.30 eV (55%) in rev-vdW-DF2, 0.28 eV (51%) in RPBE. RPBE has no dispersion term, so can put a state that dispersion binds, as it does a large adsorbed molecule, far too high. The methods' agreement is therefore also counted without it. A value “on a cluster” is a hybrid's on the slab, corrected to the named method on a cluster that is cut from it, and so isn't independent of that hybrid's."], "members": [{"member": "strained by −3.0% in its plane", "note": "Its own record lists a doubt.", "r²SCAN+rVV10": 0.22, "CCSD(T) on a cluster": 0.21, "HSE06-D3(BJ)": 0.25, "rev-vdW-DF2": 0.2, "RPBE": -0.05, "ωB97M-V": 0.21}, {"member": "strained by −1.5% in its plane", "note": "Its own record lists a doubt.", "r²SCAN+rVV10": 0.24, "CCSD(T) on a cluster": 0.23, "HSE06-D3(BJ)": 0.26, "rev-vdW-DF2": 0.23, "RPBE": 0.0, "ωB97M-V": 0.23}, {"member": "none", "r²SCAN+rVV10": 0.25, "CCSD(T) on a cluster": 0.24, "HSE06-D3(BJ)": 0.28, "rev-vdW-DF2": 0.24, "RPBE": 0.03, "ωB97M-V": 0.24}, {"member": "strained by +1.5% in its plane", "r²SCAN+rVV10": 0.26, "CCSD(T) on a cluster": 0.25, "HSE06-D3(BJ)": 0.28, "rev-vdW-DF2": 0.26, "RPBE": 0.06, "ωB97M-V": 0.25}, {"member": "strained by +3.0% in its plane", "r²SCAN+rVV10": 0.27, "CCSD(T) on a cluster": 0.26, "HSE06-D3(BJ)": 0.29, "rev-vdW-DF2": 0.27, "RPBE": 0.08, "ωB97M-V": 0.26}], "agreement": {"margin": 0.03, "all methods but CCSD(T) on a cluster and RPBE": {"on_each_member's_sign": {"agree": 5, "disagree": 0}, "on_each_pair's_order": {"agree": 1, "disagree": 0, "too_close_to_tell": 9}}, "all methods": {"on_each_member's_sign": {"agree": 2, "disagree": 1, "too_close_to_tell": 2}, "on_each_pair's_order": {"agree": 1, "disagree": 0, "too_close_to_tell": 9}}, "HSE06-D3(BJ) against r²SCAN+rVV10": {"on_each_member's_sign": {"agree": 5, "disagree": 0}, "on_each_pair's_order": {"agree": 1, "disagree": 0, "too_close_to_tell": 9}, "mean_difference": 0.024, "mean_absolute_difference_as_percent_of_the_mean_size": 9.7, "mean_absolute_difference_in_changes_between_members_as_percent_of_their_mean_size": null}, "rev-vdW-DF2 against r²SCAN+rVV10": {"on_each_member's_sign": {"agree": 5, "disagree": 0}, "on_each_pair's_order": {"agree": 2, "disagree": 0, "too_close_to_tell": 8}, "mean_difference": -0.008, "mean_absolute_difference_as_percent_of_the_mean_size": 3.2, "mean_absolute_difference_in_changes_between_members_as_percent_of_their_mean_size": null}, "ωB97M-V against r²SCAN+rVV10": {"on_each_member's_sign": {"agree": 5, "disagree": 0}, "on_each_pair's_order": {"agree": 2, "disagree": 0, "too_close_to_tell": 8}, "mean_difference": -0.01, "mean_absolute_difference_as_percent_of_the_mean_size": 4.0, "mean_absolute_difference_in_changes_between_members_as_percent_of_their_mean_size": null}, "CCSD(T) on a cluster against r²SCAN+rVV10": {"on_each_member's_sign": {"agree": 5, "disagree": 0}, "on_each_pair's_order": {"agree": 2, "disagree": 0, "too_close_to_tell": 8}, "mean_difference": -0.01, "mean_absolute_difference_as_percent_of_the_mean_size": 4.0, "mean_absolute_difference_in_changes_between_members_as_percent_of_their_mean_size": null}, "RPBE against r²SCAN+rVV10": {"on_each_member's_sign": {"agree": 2, "disagree": 1, "too_close_to_tell": 2}, "on_each_pair's_order": {"agree": 2, "disagree": 0, "too_close_to_tell": 8}, "mean_difference": -0.224, "mean_absolute_difference_as_percent_of_the_mean_size": 90.3, "mean_absolute_difference_in_changes_between_members_as_percent_of_their_mean_size": null}}}]}